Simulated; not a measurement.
{"formula": "Ge", "space_group": "Fd-3m", "property": "point defect", "of": {"defect": "S on Ge's site"}, "method": {"name": "r²SCAN supercell at one k-point, searched from several starting structures in PBEsol, corrected for its size, and set against HSE06's band edges, with the energies of the states that are stable or nearly so from a larger supercell of 128 atoms", "program": "VASP 6.6.1, with our DFT code for the band edges and the permittivity, and pydefect 0.10.1 for the correction", "known_error": "This sort of defect wasn't checked systematically, but donors' levels deeper than 0.1 eV were 0.4 eV from measured ones on average, and anion vacancies' 0.6 eV; formation energies were 0.5 eV off for Schottky and Frenkel pairs, nearly all in halides, and a like calculation of neutral oxygen vacancies was 0.8 eV off; those tests had no larger supercell. This method failed a later check on impurities in Ge, which was that check's only host with a gap under 1 eV. It missed 7 of 21 measured levels, and we allowed at most a fifth. With each missed one put at a band edge, it was off by 24% of the gap on average, and a guess of mid-gap by 23%. That leaves out 9 more, which it hadn't settled or hadn't been run for."}, "caution": "Some of these results are doubtful; see the notes after them.", "values": {"host_band_gap_eV": 0.77, "stable_charges": [2, 1, 0, -2], "further_charges_may_be_stable": true, "transition_levels": [{"charges": "+2/+1", "above_valence_band_eV": 0.06, "below_conduction_band_eV": 0.7}, {"charges": "+1/0", "above_valence_band_eV": 0.43, "below_conduction_band_eV": 0.33}, {"charges": "0/-2", "above_valence_band_eV": 0.76, "below_conduction_band_eV": 0.0}], "formation_energy_with_fermi_level_at_valence_band_top_eV": {"+2": 1.69, "+1": 1.75, "0": 2.19, "-1": 3.01, "-2": 3.71, "-3": 4.78}, "formation_energy_with_fermi_level_in_mid_gap_eV": 2.14, "growth_for_these_energies": {"favours_the_defect": "most", "chemical_potentials_from_elements_at_0_K_eV": {"S": -0.6, "Ge": 0.0}, "in_equilibrium_with": ["solid GeS₂ from the Materials Project"]}, "unpaired_electrons": {"+2": 0, "+1": 1, "0": 0, "-2": 0}, "capture_of_a_carrier": {"charge_before": 0, "captures": "hole", "zero_phonon_line_eV": 0.43, "relaxation_energy_eV": 0.12, "mean_phonon_energy_meV": 23, "huang_rhys_factor": 5.1, "classical_barrier_to_nonradiative_capture_eV": 0.21, "emission_peak_if_radiative_eV": 0.31, "emission_width_at_300_K_eV": 0.19}}, "measured": ["Measured on Ge (Fd-3m): defect level below the conduction band 280 meV, or 0.28 eV (for S, substitutional double donor, neutral state D0 (0/+)).", "Measured on Ge (Fd-3m): defect level below the conduction band 590 meV (for S, substitutional double donor, singly ionised state D+ (+/++)).", "Measured on Ge (Fd-3m): defect level below the conduction band 0.3 eV (for S, donor (+/0), substitutional).", "Measured on Ge (Fd-3m): defect level below the conduction band 280 meV (for S, substitutional double donor, neutral state D0 (0/+)).", "Measured on Ge (Fd-3m): defect level below the conduction band 590 meV, or 0.59 eV (for S, substitutional double donor, singly ionised state D+ (+/++))."], "structure": {"origin_choice": 2, "cell": {"a": 5.673}, "sites": [["Ge", "8a", 0.125, 0.125, 0.125]], "relaxed_in": "r²SCAN", "starting_structure": "a measured one from the Crystallography Open Database"}, "ground_state": {"method": "r²SCAN", "program": "our DFT code", "energy_above_hull_meV_per_atom": 0, "magnetic_order": "none"}, "notes_on_the_results": {"notes": ["Charges from +2 to −4 were calculated, in a supercell of 54 atoms whose images lie 12.0 Å apart. There, at one mean-value k-point, away from Γ, VASP relaxed 25 defect structures with PBEsol, and then, with r²SCAN, the best at each charge that the defect held. A relaxation stops, often at its first step in the second functional, once it is predicted to gain under 4 meV more in the first or 8 meV in the second, and that gain is counted. One that runs out of steps may have up to 50 meV left. The size correction (after Kumagai and Oba) uses a static permittivity of 17.5. Across a direct gap of only 0.37 eV that permittivity may be too large, and so the correction too small.", "Aligned by the mean electrostatic potential, HSE06's valence-band top lies 0.12 eV below r²SCAN's, and its conduction-band bottom 0.24 eV above r²SCAN's, whose gap is 0.41 eV with the supercell's settings. Unless it is said below, a deep level stays put while those edges move, so its depth changes by that edge's shift.", "With r²SCAN, VASP also relaxed the states that are stable or nearly so in a larger supercell, of 128 atoms whose images lie 16.0 Å apart, and corrected them likewise. That changed their energies by −0.06 eV at +2, +0.08 eV at +1, +0.14 eV at 0, +0.11 eV at −1 and +0.33 eV at −2. The results include those changes, while the structures, the relaxation that follows a capture and any other state's energy are the first cell's. Counting from the valence-band top, the first cell alone gave (+1/0) at 0.37 eV; (0/−2) at 0.66 eV.", "The level (0/−2) takes more than one electron at once, but there the charge −1 lies 0.07 eV higher, so near that a negative U isn't shown.", "At a charge of +2, it has 4 Ge at 2.51 to 2.54 Å, where Ge had 4 Ge at 2.46 Å. At a charge of +1, with one unpaired electron and 57% of the atoms' spin on two Ge and one S, it has 4 Ge at 2.48 to 2.54 Å, where Ge had 4 Ge at 2.46 Å. At a charge of 0, it has 4 Ge at 2.46 to 2.52 Å, where Ge had 4 Ge at 2.46 Å. At a charge of −2, it has 2 Ge at 2.28 Å, where Ge had 4 Ge at 2.46 Å, and lies 1.6 Å off the site.", "These energies put the crystal 1 meV per atom above its competing phases of other formulas, which is within the functional's error, so it is taken as level with them, which narrows the chemical potentials' range or fixes them.", "At a charge of 0 the defect can capture a hole from the valence-band top, which frees 0.43 eV. The atoms then move, by 2.2 amu^½ Å in mass-weighted distance, and give 0.12 eV to phonons, so the emission peaks at 0.31 eV. By the forces that set off that motion, the phonons' mean energy is 23 meV, and so the Huang–Rhys factor is 5.1. That makes the band 0.12 eV wide at half its height in the cold, and 0.19 eV at 300 K. The two states' parabolas cross 0.21 eV up, which is the classical barrier to capture without light. Any error in HSE06's gap passes into these energies. Stiff modes rule the phonons' mean energy, so the Huang–Rhys factor is a lower bound. In our tests in GaN, this method's emission peaks were 0.15 to 0.9 eV too low.", "That near the valence-band top, and at so high a charge, (+2/+1) may not lie in the gap at all, given the error of the correction for the cell's size. That near the conduction-band bottom, and at so high a charge, (0/−2) may not lie in the gap at all, given the error of the correction for the cell's size.", "With the Fermi level at the valence-band top, the formation energy is 6.25 eV at a charge of −4. By these runs that charge is never stable, and in a larger cell the defect may not keep it.", "At a charge of −3, where it isn't stable, the last carriers may be the band's own, which only so small a cell holds near the defect. The level (+2/+1) lies inside r²SCAN's own valence band, and would leave the gap if it moved with that edge to HSE06's. The level (0/−2) lies inside r²SCAN's own conduction band, and would leave the gap if it moved with that edge to HSE06's. Only the nearest neighbours are listed, so longer bonds may be left out.", "The remaining notes are on the crystal's structure and ground state.", "In r²SCAN, a gap as narrow as this crystal's is often half the real one, or less."]}, "run_times": {"this_property": ["Our DFT code, r²SCAN single point (2 atoms, 6×6×6 k-mesh): 4 s on 4 vCPUs (Intel Xeon).", "Our DFT code, HSE06 single point with band energies (2 atoms, 7×7×7 k-mesh, bands at 3 k-points): 10 s on 16 vCPUs (AMD EPYC).", "Our DFT code, r²SCAN single point with band energies (2 atoms, 7×7×7 k-mesh, bands at 4 k-points): 5 s on 4 vCPUs (Intel Xeon).", "Our DFT code, r²SCAN DFPT Γ-point phonons, permittivity and Born charges with their ground state (2 atoms, 9×9×9 k-mesh, 9×9×9 k-mesh for the density and further k-points of its own for the field's response): 20 s on 4 vCPUs (Intel Xeon).", "pydefect, finite-size charge corrections, 31 runs: 2 to 3 s each on 4 vCPUs, summing to 69 s.", "Its runs, timed or not, include those on the perfect crystal, and any on an element, but not those behind its hull of competing phases."]}}